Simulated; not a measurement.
{"formula": "LaZnPO", "space_group": "P4/nmm", "property": "point defect", "of": {"defect": "Zn vacancy"}, "method": {"name": "HSE06 supercell at one k-point, with the atoms held where r²SCAN left them after a search in PBEsol, and corrected for its size", "program": "VASP 6.6.1, with our DFT code for the band gap and the permittivities, and pydefect 0.10.1 for the correction"}, "notes": ["Charges from +2 to −2 were calculated, in a supercell of 64 atoms whose images lie 11.4 Å apart. There, at one mean-value k-point, away from Γ, VASP relaxed 19 defect structures with PBEsol, and then, with r²SCAN, the best at each charge that the defect held. A relaxation stops, often at its first step in the second functional, once it is predicted to gain under 4 meV more in the first or 8 meV in the second, and that gain is counted. One that runs out of steps may have up to 50 meV left. The size correction (after Kumagai and Oba) uses a static permittivity of 19 to 26 by axis.", "Only the nearest neighbours are listed, so longer bonds may be left out."], "values": {"host_band_gap_eV": 1.43, "stable_charges": [2, 0, -2], "further_charges_may_be_stable": true, "transition_levels": [{"charges": "+2/0", "above_valence_band_eV": 0.1, "below_conduction_band_eV": 1.33}, {"charges": "0/-2", "above_valence_band_eV": 0.3, "below_conduction_band_eV": 1.13}]}, "structure": {"origin_choice": 2, "cell": {"a": 4.028, "c": 8.94}, "sites": [["La", "2c", 0.25, 0.25, 0.3608], ["Zn", "2a", 0.75, 0.25, 0], ["P", "2c", 0.25, 0.25, 0.8388], ["O", "2b", 0.75, 0.25, 0.5]], "relaxed_in": "r²SCAN", "starting_structure": "a calculated one from the Materials Project"}, "ground_state": {"method": "r²SCAN", "program": "our DFT code", "energy_above_hull_meV_per_atom": 0, "magnetic_order": "none"}, "notes_on_the_results": {"notes": ["VASP then ran HSE06 on three of the defect's structures and on the perfect cell, with the atoms held. Those are the states that were stable in r²SCAN or might become so, and the hybrid hasn't tested any other charge. The valence-band top is the perfect cell's highest level, moved by r²SCAN's step from its k-point to the true top, and the gap of 1.4 eV is HSE06's by our DFT code.", "As the Fermi level rises through the gap, the defect's charge goes from +2 to 0, then −2. (+2/0) lies 0.10 eV above the valence-band top and 1.33 eV below the conduction-band bottom. It takes more than one electron at once, and there the charge +1 lies at most 0.10 eV higher (which is what a free hole adds to the charge of 0), so the size of any negative U isn't known. (0/−2) lies 0.30 eV above the valence-band top and 1.13 eV below the conduction-band bottom. It takes more than one electron at once (negative U), and there the charge −1 lies 0.23 eV higher by a hydrogen-like estimate.", "Counting from the valence-band top, the study from r²SCAN's energies, in the same gap, has (+2/0) at 0.07 eV; (0/−2) at 0.25 eV.", "At a charge of −2, its 4 nearest P (at first 2.48 Å away) move about 0.1 Å outwards, and its 4 nearest Zn (at first 2.85 Å away) move about 0.2 Å inwards. At a charge of 0, its 4 nearest P (at first 2.48 Å away) move by up to 0.2 Å outwards and 0.8 Å inwards, and its 4 nearest Zn (at first 2.85 Å away) move by up to 0.5 Å outwards and 0.3 Å inwards, and two P have formed a bond of 2.32 Å. At a charge of +2, one P atom nearby moves 1.7 Å towards the site, and then has 2 P at 2.24 to 2.28 Å and 2 Zn at 2.40 to 2.57 Å.", "At a charge of 0 or above, the vacancy's holes can bond the anions around it in many ways. So further starting structures brought those anions together, or moved one towards the empty site. The most promising new structures, if any, were also relaxed in r²SCAN, and count where it finds them clearly lower. A still lower one isn't ruled out. Much of the conduction-band bottom lies on La, whose 4f levels r²SCAN misplaces, so the defect's levels are less sure than usual. That near the valence-band top, and at so high a charge, (+2/0) may not lie in the gap at all, given the error of the correction for the cell's size.", "The remaining notes are on the crystal's structure and ground state.", "At its size, the gap in r²SCAN is typically 20 to 40% too narrow, by our tests, and can be under half the real one."], "on_the_method": {"known_error": "This sort of defect wasn't checked systematically, but donors' levels deeper than 0.1 eV were 0.3 eV from measured ones on average, and anion vacancies' 0.5 eV."}}, "run_times": {"this_property": ["Our DFT code, r²SCAN single point (8 atoms, 64 k-points): 7 s on 4 vCPUs (AMD EPYC).", "Our DFT code, HSE06 single point with band energies (8 atoms, 147 k-points, bands at 2 k-points): 52 s on 16 vCPUs (AMD EPYC).", "Our DFT code, r²SCAN single point with band energies (8 atoms, 128 k-points, bands at 4 k-points): 7 s on 4 vCPUs (AMD EPYC).", "Our DFT code, r²SCAN DFPT Γ-point phonons, permittivity and Born charges with their ground state (8 atoms, 144 k-points, 486-point k-mesh for the density and further k-points of its own for the field's response): 33 s on 16 vCPUs (AMD EPYC).", "pydefect, finite-size charge corrections, 18 runs: 2 to 3 s each on 4 vCPUs, summing to 39 s.", "Its runs, timed or not, include those on the perfect crystal, and the semilocal search for the defect's structures."]}}